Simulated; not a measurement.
{"formula": "Mg2IrSb", "space_group": "P6_3/mmc", "property": "band gap", "method": {"name": "HSE06, without phonons or spin–orbit coupling, but for the values that name the coupling", "program": "dft", "known_error": "In our tests HSE06 closed several narrow gaps, of up to 0.3 eV, and an optical one of 0.75 eV. A zero can also be false where the real crystal has a lower symmetry."}, "values": {"band_gap_eV": 0.0, "band_gap_with_spin_orbit_eV": 0.0}, "structure": {"cell": {"a": 4.548, "c": 8.488}, "sites": [["Mg", "4f", "1/3", "2/3", 0.5768], ["Ir", "2c", "1/3", "2/3", 0.25], ["Sb", "2b", 0, 0, 0.25]], "relaxed_in": "r²SCAN", "starting_structure": "a guess, made by putting other elements into another crystal's structure, and relaxing or resizing it with learned potentials"}, "ground_state": {"method": "r²SCAN", "program": "dft", "energy_above_hull_meV_per_atom": 9, "band_gap_eV": 0.0, "band_gap_with_spin_orbit_eV": 0.0, "magnetic_order": "none"}, "notes_on_the_results": {"notes": ["When HSE06 is made self-consistent with spin–orbit coupling, there is still no gap."]}, "run_times": {"this_property": ["HSE06 single point with band energies (8 atoms, 144 k-points, bands at 4 k-points): 53 s on 16 vCPUs (AMD EPYC).", "r²SCAN+SOC single point with band energies (8 atoms, 256 k-points, with a search for the band edges over many further k-points): 11 s on 16 vCPUs (AMD EPYC).", "HSE06+SOC single point (8 atoms, 144 k-points): 3.5 min on 16 vCPUs (AMD EPYC).", "Together these used 73 vCPU-minutes."]}}